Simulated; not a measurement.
{"formula": "CrAl2", "space_group": "Cmcm", "property": "band gap", "method": {"name": "HSE06, without phonons or spin–orbit coupling", "program": "dft", "known_error": "In our tests HSE06 closed several narrow gaps, of up to 0.3 eV, and an optical one of 0.75 eV. A zero can also be false where the real crystal has a lower symmetry."}, "notes": ["The remaining notes are on the crystal's structure and ground state.", "r²SCAN puts the magnetic metals Cr, Fe and Co too low in energy beside many of their compounds, so one that has been made can seem unstable, most of all where that element is among its competing phases.", "r²SCAN can give a metal moments that are too large, or that the real one lacks, and can choose the wrong order."], "structure": {"cell": {"a": 3.135, "b": 13.035, "c": 4.146}, "sites": [["Cr", "4c", 0, 0.0937, 0.25], ["Al", "4c", 0, 0.4306, 0.25], ["Al", "4c", 0, 0.754, 0.25]], "relaxed_in": "r²SCAN", "starting_structure": "a calculated one from the Alexandria database"}, "values": {"band_gap_eV": 0.0}, "ground_state": {"method": "r²SCAN", "program": "dft", "energy_above_hull_meV_per_atom": 84, "band_gap_eV": 0.0, "magnetic_order": "antiferromagnetic"}, "notes_on_the_results": {"notes": ["The remaining notes are on the crystal's structure and ground state.", "Another structure of this formula, one from Alexandria in space group Pnma, lies 19 meV per atom below the crystal."]}, "run_times": {"this_property": ["HSE06 single point with band energies (12 atoms, 120 k-points, bands at 10 k-points, spin-polarised): 51 s on 16 vCPUs (Intel Xeon).", "HSE06 single point (12 atoms, 120 k-points, spin-polarised): 24 s on 16 vCPUs (AMD EPYC).", "Together these used 20 vCPU-minutes."]}}